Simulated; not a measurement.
{"formula": "SrCrF6", "space_group": "R-3", "property": "band gap", "method": {"name": "HSE06, without phonons or spin–orbit coupling", "program": "dft", "known_error": "In our tests on 44 magnetic insulators of 3d metals, HSE06 missed the measured gap, mostly an edge of absorption, by 0.7 eV on average, and was usually too wide."}, "notes": ["The least direct gap is taken within one spin.", "Excitations within a partly filled d shell can absorb light far below this gap.", "Coordinates of k are in the reciprocal axes of the conventional cell.", "The remaining notes are on the crystal's structure and ground state.", "r²SCAN+U can choose the wrong magnetic order, or give one to a crystal that really has none."], "caution": "The crystal's structure or ground state is in some doubt; see the notes after the results.", "values": {"band_gap_eV": 3.22, "gap_type": "indirect", "valence_top_at": "zone-boundary point k = (0.5, 0, 0.5)", "conduction_bottom_at": "Γ", "least_direct_gap_eV": 3.35, "least_direct_gap_at": "zone-boundary point k = (0.5, 0, 0.5)", "sizes_of_the_largest_moments_within_atomic_spheres_μB": {"Cr": 1.64}}, "structure": {"cell": {"a": 5.291, "c": 14.748}, "sites": [["Sr", "3a", 0, 0, 0], ["Cr", "3b", 0, 0, 0.5], ["F", "18f", -0.0228, 0.2683, 0.5722]], "relaxed_in": "r²SCAN+U (U = 1 eV on Cr)", "starting_structure": "a guess, made by putting other elements into another crystal's structure, and relaxing or resizing it with learned potentials"}, "ground_state": {"method": "r²SCAN+U", "program": "dft", "energy_above_hull_meV_per_atom": 31, "band_gap_eV": 1.12, "magnetic_order": "ferromagnetic", "kind_of_order_is_decided_in_this_method": false}, "notes_on_the_results": {"notes": ["Both edges belong to the majority spin.", "The remaining notes are on the crystal's structure and ground state.", "The crystal lies 31 meV per atom above another structure of this formula, one from the Materials Project in space group C2/m.", "The magnetic order is undecided, since the lowest states are too close to rank with confidence.", "The gap depends on the order: in r²SCAN+U and on the same k-points, another state, with opposed spins and no net moment, has a gap that is 0.09 eV wider."]}, "run_times": {"this_property": ["HSE06 single point (8 atoms, 4×4×4 k-mesh, spin-polarised): 7 s on 16 vCPUs (AMD EPYC)."]}}